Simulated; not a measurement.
{"material": "amorphous La₅₀Ta₅₀ oxide", "nominal_atomic_percent": {"La": 16.67, "O": 66.67, "Ta": 16.67}, "how_its_cells_were_made": "The learned potential PET-MAD-S 1.6 cooled 6 melts of about 102 atoms (starting temperature 4000 to 4400 K) at 87 to 97 K/ps, with its pressure corrected to DFT's, to 45% of their starting temperature, and then to 300 K in a few ps. VASP, in r²SCAN+rVV10 without spin, then relaxed each glass's atoms and volume at 0 K. Springs kept the hot anions from pairing. So fast a quench leaves more disorder than a real glass has, and the composition may really crystallise or unmix.", "cells": 6, "density": {"method": "The volume that VASP's r²SCAN+rVV10 gave after the learned potential's quench.", "known_error": "It was 4% from the measured density (root mean square) in 45 oxide glasses and dense films.", "g_per_cm3": 7.26}, "thermal_conductivity": {"method": "Calculated by the harmonic theory of Allen and Feldman, in r²SCAN+rVV10 without spin, by our plane-wave PAW DFT code. That relaxed each cell's atoms again at its volume, to 0.003 eV/Å, and found its force constants by perturbation theory, at 500 eV and Γ. They were interpolated to 4×4×4 wavevectors, with the long-ranged forces of the Born charges. A mode's diffusivity sums its couplings to the others by the heat flux, and we gave that sum's delta function a Gaussian's standard deviation of 0.92 to 0.96 meV, which is four spacings of the lower half of the modes. The modes have Bose–Einstein statistics, and the structure is frozen at every temperature. Anharmonicity, the long free paths of sound waves, any electrons' heat and a film's interfaces are left out.", "known_error": "It usually reads low, and it failed its check on films. For about 55 bulk oxide glasses at room temperature, it gave a median 0.8 of the measured value, and 0.65 to 1.1 for eight in ten. About a quarter of those were measured as diffusivities, which we multiplied by our own heat capacities. For 19 oxide and nitride films the median was 0.8 too, but that range was 0.5 to 1.6, and it predicted the changes between one laboratory's films no better than assuming none. In–Zn and In–Ga–Zn oxides read 0.45 to 0.75, and no oxide of Hf or Zr could be checked. Other temperatures are nearly unchecked, and the cold values can be much lower still, as Si₃N₄'s was at 100 K.", "numerical_tests": "In tests on three to fourteen oxide cells each, other k-points, a higher cutoff or HSE06 moved the value at 300 K by under 2%. Twice the atoms moved Al₂O₃'s by 2%, and SiO₂'s by −1 ± 8%. VASP's force constants, with our own sum, agreed within 3% in two cells.", "cautions": ["Some of these results are doubtful; see the notes after them."], "at_300_k_w_per_m_k": 0.692, "its_standard_error_over_the_cells": 0.01, "by_cell_at_300_k_w_per_m_k": {"1": 0.686, "2": 0.694, "3": 0.654, "4": 0.697, "5": 0.683, "6": 0.738}, "thermal_diffusivity_at_300_k_mm2_per_s": 0.313, "by_temperature_w_per_m_k": {"100 K": 0.383, "150 K": 0.502, "200 K": 0.588, "250 K": 0.649, "300 K": 0.692, "400 K": 0.746, "500 K": 0.776, "600 K": 0.794}, "notes_on_the_results": {"cautions": ["In cell 6, some interpolated modes away from Γ are imaginary, and are left out.", "In cell 6, halving or doubling the Gaussian changes the value at 100 K by 10%."]}}, "minimum_thermal_conductivity": {"method": "Cahill and Pohl's formula, for comparison, with the speeds of sound from Voigt's averages of VASP's r²SCAN+rVV10 elastic constants. For those a learned potential proposed how the ions follow a strain.", "known_error": "For about 75 oxides and nitrides, the value at 300 K was a median 1.0 times the measured one, and 0.7 to 1.6 for eight in ten. Such cells' Young's moduli average about a fifth under the measured ones, so the speeds are probably a tenth low.", "longitudinal_and_transverse_speeds_km_per_s": [4.19, 2.14], "at_300_k_w_per_m_k": 0.73, "at_high_temperature_w_per_m_k": 0.79}, "thermodynamics": {"method": "Our harmonic sums over the same r²SCAN+rVV10 modes of our DFT code, at constant volume.", "known_error": "They weren't checked against measurements. They leave out anharmonicity, expansion, the glass transition and the configurational entropy.", "heat_capacity_j_per_g_k": {"100 K": 0.145, "150 K": 0.204, "200 K": 0.248, "250 K": 0.281, "300 K": 0.304, "400 K": 0.335, "500 K": 0.352, "600 K": 0.362}, "vibrational_entropy_at_300_k_j_per_k_and_mole_of_atoms": 22.8, "zero_point_energy_mev_per_atom": 62.7}, "vibrations": {"method": "Our sums over the same harmonic r²SCAN+rVV10 modes and Allen–Feldman diffusivities of our DFT code, with the cells pooled. A participation ratio is 1 where all atoms share a mode's energy equally.", "known_error": "They weren't checked against measurements. In four cells of various glasses, VASP's wavenumbers agreed within about 5 cm⁻¹ (root mean square). So small a cell describes the lowest band poorly, and overstates a localised mode's participation ratio.", "columns": ["per cent of the modes", "their mean diffusivity in mm²/s", "per cent of the conductivity at 300 K", "their mean participation ratio at Γ", "per cent of the infrared intensity at Γ, by the Born charges of every cell"], "by_wavenumber_per_cm": {"0 to 50": [3.1, 0.691, 8.7, 0.23, 0.3], "50 to 100": [10.5, 0.442, 18.7, 0.26, 1.2], "100 to 150": [11.4, 0.356, 16.1, 0.3, 3.4], "150 to 200": [10.3, 0.27, 10.7, 0.36, 5.7], "200 to 250": [8.3, 0.224, 6.9, 0.38, 6.5], "250 to 300": [7.8, 0.253, 7.0, 0.35, 11.3], "300 to 350": [7.2, 0.288, 6.9, 0.33, 13.0], "350 to 400": [7.0, 0.288, 6.4, 0.33, 10.3], "400 to 450": [5.8, 0.272, 4.6, 0.29, 5.2], "450 to 500": [4.9, 0.242, 3.2, 0.23, 7.0], "500 to 550": [4.1, 0.229, 2.3, 0.19, 6.5], "550 to 600": [3.9, 0.247, 2.2, 0.18, 8.5], "600 to 650": [4.0, 0.285, 2.3, 0.19, 8.1], "650 to 700": [3.4, 0.297, 1.8, 0.21, 5.7], "700 to 750": [2.2, 0.342, 1.3, 0.19, 3.1], "750 to 800": [2.1, 0.175, 0.5, 0.14, 1.7], "800 to 850": [2.4, 0.085, 0.3, 0.1, 1.4], "850 to 900": [1.4, 0.046, 0.1, 0.06, 0.8], "900 to 950": [0.3, 0.025, 0.0, 0.04, 0.2]}}, "dielectric_response": {"method": "Perturbation theory in r²SCAN+rVV10 by our DFT code, on a shifted 2×2×2 mesh, with the ions' part from the harmonic modes at Γ. One soft mode can dominate that part in a cell, so these are medians over every cell.", "known_error": "These weren't themselves checked against measurements. In 356 oxide cells both constants were a median 2% above those of a method in VASP, whose static constant erred by about 25% against measured oxides. That one was 1.6 to 1.8 times too high for five of nine films with much La or Zr, and only 0.4 to 0.6 of the four highest measured constants, those of Nb₂O₅, SrTa₂O₆, LaLuO₃ and a bismuth borate.", "electronic_dielectric_constant": 4.23, "static_dielectric_constant": 21.8, "mean_born_charges_e": {"La": 4.34, "O": -2.48, "Ta": 5.56}}, "run_times": ["r²SCAN+rVV10 relaxation, perturbation theory with a field and Allen–Feldman sums in our DFT code, 6 runs (102 atoms): 583 to 829 s each on 16 vCPUs (AMD EPYC)."]}